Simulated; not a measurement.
{"formula": "Cu2PuBr8", "space_group": "C2/m", "property": "band gap", "method": {"name": "HSE06, without phonons or spin–orbit coupling", "program": "dft", "known_error": "We have no test on such magnets, and in our tests on four magnetic dioxides of actinides HSE06 missed the measured gap by 0.3 eV on average."}, "notes": ["The least direct gap is taken within one spin.", "Spin–orbit coupling, which is left out, splits a partly filled f shell, and may change this gap markedly.", "Coordinates of k are in the reciprocal axes of the conventional cell.", "The remaining notes are on the crystal's structure and ground state.", "r²SCAN binds monovalent Cu in halides too weakly against divalent Cu and the metal, by 0.3 to 0.5 eV for each Cu atom in our tests against measurement. So it makes the real CuCl, CuBr and CuI unstable, and halides with less Cu too stable.", "A partly filled 5f shell has several states in r²SCAN, and a calculation can end in one that is up to 0.1 eV per atom above the lowest, with another gap and another ranking of the magnetic orders.", "r²SCAN puts the filled 5f levels of plutonium too high and the empty ones too low, so the real gap may be much wider than r²SCAN's, as it was by 1.5 to 2 eV in our tests of three dioxides.", "r²SCAN+rVV10 can choose the wrong magnetic order, or give one to a crystal that really has none."], "caution": "The crystal's structure or ground state is in some doubt; see the notes after the results.", "structure": {"cell": {"a": 10.897, "b": 10.337, "c": 6.305, "beta": 104.54}, "sites": [["Cu", "4i", 0.1936, 0, 0.6616], ["Pu", "2a", 0, 0, 0], ["Br", "4i", 0.2371, 0, 0.3151], ["Br", "4i", 0.4207, 0, 0.8185], ["Br", "8j", 0.1035, 0.1877, 0.786]], "relaxed_in": "r²SCAN+rVV10", "starting_structure": "a calculated one from the Alexandria database"}, "values": {"band_gap_eV": 1.33, "gap_type": "indirect, but nearly direct", "valence_top_at": "Γ", "conduction_bottom_at": "zone-boundary point k = (0, 0, 0.5)", "least_direct_gap_eV": 1.35, "least_direct_gap_at": "zone-boundary point k = (0, 0, 0.5)", "band_gap_with_spin_orbit_eV": null}, "ground_state": {"method": "r²SCAN+rVV10", "program": "dft", "energy_above_hull_meV_per_atom": 94, "band_gap_eV": 0.47, "band_gap_with_spin_orbit_eV": 0.6, "magnetic_order": "ferromagnetic", "kind_of_order_is_decided_in_this_method": false}, "notes_on_the_results": {"notes": ["Both edges belong to the majority spin.", "HSE06 with spin–orbit coupling isn't set up here for magnets. The change that the coupling makes in r²SCAN+rVV10 would leave a gap of 1.46 eV, but what it does to this partly filled shell there needn't hold in HSE06.", "The remaining notes are on the crystal's structure and ground state.", "The ground state's moments on plutonium are the spins alone, without the orbital moments that spin–orbit coupling brings. The real moments on plutonium, and their order, may be quite different, or they may vanish.", "The magnetic order is undecided, since the lowest states are too close to rank with confidence."]}, "run_times": {"this_property": ["HSE06 single point with band energies, 2 runs (11 atoms, 24 k-points, bands at 6 k-points, spin-polarised): 14 to 19 min each on 16 vCPUs (Intel Xeon).", "PBEsol+U single point, 3 runs (11 atoms, 8 k-points, spin-polarised): 9 s to 1.9 min each on 4 vCPUs, summing to 2.3 min.", "PBEsol+U search for the lowest filling of the orbitals (11 atoms, 8 k-points, spin-polarised, light settings): 1.8 min on 4 vCPUs (Intel Xeon).", "Together these used 9.0 vCPU-hours."]}}